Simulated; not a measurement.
{"formula": "Ti3CPN", "space_group": "P-3m1", "property": "plasma frequency and Fermi velocity", "method": {"name": "r²SCAN", "program": "The DFT code and BoltzTraP2 26.3.1", "known_error": "In our tests on 28 metals, its plasma frequencies missed the measured ones by 13% in the median and were mostly too high, most of all in the magnets Fe and FeSn, at 1.7 and 2.6 times the measured."}, "notes": ["BoltzTraP2 interpolated the bands from 3186 irreducible k-points. The sums over the Fermi surface are at 300 K, without spin–orbit coupling. The plasma frequency is Drude's, unscreened. All electrons are taken to have one mean free path λ, which isn't calculated. Correlations that make electrons heavier are left out."], "values": {"plasma_frequency_eV": 2.58, "rms_fermi_velocity_1e5_m_per_s": 3.68, "resistivity_times_mean_free_path_1e-16_ohm_m2": 29.4, "lowest_plasma_frequency_eV": 2.39, "highest_plasma_frequency_eV": 2.67, "resistivity_times_mean_free_path_along_best_axis_1e-16_ohm_m2": 27.7, "resistivity_times_mean_free_path_along_worst_axis_1e-16_ohm_m2": 33.8}, "structure": {"cell": {"a": 3.13, "c": 16.238}, "sites": [["Ti", "1a", 0, 0, 0], ["Ti", "1b", 0, 0, 0.5], ["Ti", "2d", "1/3", "2/3", 0.1407], ["Ti", "2d", "1/3", "2/3", 0.354], ["C", "2d", "1/3", "2/3", 0.5779], ["P", "2c", 0, 0, 0.2459], ["N", "2d", "1/3", "2/3", 0.9256]], "relaxed_in": "r²SCAN", "starting_structure": "a calculated one from the Open Quantum Materials Database"}, "ground_state": {"method": "r²SCAN", "program": "dft", "energy_above_hull_meV_per_atom": 65, "magnetic_order": "none"}, "notes_on_the_results": {"notes": ["The plasma frequency is 2.67 eV in the ab plane and 2.39 along c, with a root mean square of 2.58. On their own k-mesh, these sums have 0.22 states per eV and atom at the Fermi level.", "The resistivity times λ is 27.7 × 10⁻¹⁶ Ω m² in the ab plane and 33.8 along c, with a harmonic mean of 29.4."]}, "run_times": {"this_property": ["r²SCAN single point with band energies (12 atoms, 441 k-points, bands at 61 k-points): 19 s on 4 vCPUs (AMD EPYC).", "r²SCAN single point with band energies, 9 runs (12 atoms, 441 k-points): from 10 s (bands at 181 k-points) to 28 s (bands at 1,593 k-points) on 16 vCPUs (AMD EPYC), summing to 2.5 min.", "BoltzTraP2, band interpolation and Boltzmann transport, 4 runs (12 atoms, 6 bands): from 2 s (61 irreducible k-points) to 9 s (1,117 irreducible k-points) on 4 vCPUs (AMD EPYC), summing to 17 s.", "BoltzTraP2, band interpolation and Boltzmann transport (12 atoms, 6 bands, 3,186 irreducible k-points): 33 s on 32 vCPUs (AMD EPYC).", "Together these used 60 vCPU-minutes."]}}